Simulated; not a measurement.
{"formula": "BeZnGe2As4", "space_group": "I-42m", "property": "point defect", "of": {"defect": "Al on Ge's site"}, "method": {"name": "r²SCAN supercell at one k-point, searched from several starting structures in PBEsol, corrected for its size, and set against HSE06's band edges", "program": "VASP 6.6.1, with our DFT code for the band edges and the permittivity, and pydefect 0.10.1 for the correction", "known_error": "Twenty-four acceptors' levels were 0.26 eV from measured ones on average, and mostly too deep; formation energies were 0.5 eV off for Schottky and Frenkel pairs, nearly all in halides, and a like calculation of neutral oxygen vacancies was 0.8 eV off; those tests had no host whose gap r²SCAN closes."}, "notes": ["Charges from +1 to −1 were calculated, in a supercell of 48 atoms whose images lie 10.3 Å apart. There, at one mean-value k-point, away from Γ, VASP relaxed eight defect structures with PBEsol, and then, with r²SCAN, the best at each charge that the defect held. A relaxation stops, often at its first step in the second functional, once it is predicted to gain under 4 meV more in the first or 8 meV in the second, and that gain is counted. One that runs out of steps may have up to 50 meV left. The size correction (after Kumagai and Oba) uses a static permittivity of 12.9 to 13.2 by axis, from our DFT code's perturbation theory with r²SCAN. That functional gives this crystal a direct gap of only 0.35 eV, so the permittivity is a rough one, from a coarse k-mesh that avoids the points of high symmetry.", "Only the nearest neighbours are listed, so longer bonds may be left out."], "caution": "The crystal's structure or ground state is in some doubt; see the notes after the results.", "structure": {"cell": {"a": 5.536, "c": 10.987}, "sites": [["Be", "2a", 0, 0, 0], ["Zn", "2b", 0, 0, 0.5], ["Ge", "4d", 0, 0.5, 0.25], ["As", "8i", 0.2367, 0.2367, 0.1157]], "relaxed_in": "r²SCAN", "starting_structure": "a calculated one from the Alexandria database"}, "values": {"host_band_gap_eV": 0.46, "stable_charges": [0, -1], "transition_levels": [{"charges": "0/-1", "above_valence_band_eV": 0.02, "below_conduction_band_eV": 0.44, "kind": "shallow acceptor"}], "formation_energy_with_fermi_level_at_valence_band_top_eV": {"0": 0.4, "-1": 0.42}, "formation_energy_with_fermi_level_in_mid_gap_eV": 0.19, "growth_for_these_energies": {"favours_the_defect": "most", "chemical_potentials_from_elements_at_0_K_eV": {"Al": -1.02, "Ge": -0.24}, "in_equilibrium_with": ["the phases into which the crystal would decompose, in its place", "solid ZnGeAs₂ from the Materials Project", "solid AlAs from the Materials Project", "solid Zn₃As₂ from the Materials Project", "solid ZnAs₂ from the Materials Project"]}}, "ground_state": {"method": "r²SCAN", "program": "our DFT code", "energy_above_hull_meV_per_atom": 15, "magnetic_order": "none"}, "notes_on_the_results": {"notes": ["Aligned by the mean electrostatic potential, HSE06's valence-band top lies 0.20 eV below r²SCAN's, and its conduction-band bottom 0.17 eV above r²SCAN's, whose gap is 0.09 eV with the supercell's settings. Unless it is said below, a deep level stays put while those edges move, so its depth changes by that edge's shift.", "The level (0/−1) is shallow: no deeper state of its hole was found by a search that began in PBEsol, and a hydrogen-like model with a calculated band mass of 0.3 free-electron masses binds it by roughly 0.024 eV.", "At a charge of −1, it has 4 As at 2.45 Å, where Ge had 4 As at 2.45 Å.", "These energies put the crystal 15 meV per atom above its competing phases of other formulas, which is within the functional's error, so it is taken as level with them, which narrows the chemical potentials' range or fixes them.", "With the Fermi level less than 0.04 eV below the conduction-band bottom its energy is below zero, so it would form until it had pushed the Fermi level back.", "The remaining notes are on the crystal's structure and ground state.", "In r²SCAN, a gap as narrow as this crystal's is often half the real one, or less."]}, "run_times": {"this_property": ["Our DFT code, r²SCAN single point, 2 runs (8 atoms): 6 s (75 k-points) and 9 s (245 k-points) on 4 vCPUs (AMD EPYC).", "Our DFT code, r²SCAN single point with band energies, 4 runs (8 atoms, 147 k-points): from 8 s (bands at 7 k-points) to 17 s (bands at 90 k-points) on 4 vCPUs (AMD EPYC), summing to 41 s.", "Our DFT code, HSE06 single point with band energies, 2 runs (8 atoms, 5×5×5 k-mesh, bands at 3 k-points): 78 to 80 s each on 16 vCPUs (AMD EPYC).", "Our DFT code, r²SCAN DFPT permittivity and Born charges with their ground state (8 atoms, 75 k-points): 11 min on 4 vCPUs (AMD EPYC).", "Our DFT code, r²SCAN DFPT Γ-point phonons with their ground state (8 atoms, 75 k-points): 7.8 min on 16 vCPUs (AMD EPYC).", "pydefect, finite-size charge corrections, 7 runs: 3 to 4 s each on 4 vCPUs (AMD EPYC), summing to 22 s.", "Its runs, timed or not, include those on the perfect crystal, and any on an element, but not those behind its hull of competing phases."]}}